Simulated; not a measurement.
{"formula": "Sc2Mo3O12", "space_group": "Pbcn", "property": "point defect", "of": {"defect": "O vacancy", "site": ["O", "8d", 0.2386, 0.3226, 0.4859]}, "method": {"name": "DD-RSH-CAM supercell at one k-point, with the atoms held where r²SCAN left them after a search in PBEsol, and corrected for its size", "program": "VASP 6.6.1, with our DFT code for the band gap and the permittivities, and pydefect 0.10.1 for the correction", "known_error": "Seven anion vacancies' levels were 0.2 eV from measured ones on average."}, "notes": ["Charges from +2 to 0 were calculated, in a supercell of 68 atoms whose images lie 9.6 Å apart. There, at one mean-value k-point, away from Γ, VASP relaxed ten defect structures with PBEsol, and then, with r²SCAN, the best at each charge that the defect held. A relaxation stops, often at its first step in the second functional, once it is predicted to gain under 4 meV more in the first or 8 meV in the second, and that gain is counted. One that runs out of steps may have up to 50 meV left. The size correction (after Kumagai and Oba) uses a static permittivity of 8.4 to 9.1 by axis. Of three sites it is on the one that is lowest at a charge of +2, by 0.29 and 0.60 eV in PBEsol. Its other charges were started only there, and on another site its levels may differ. Of the six sites that O has, only three were calculated.", "VASP then ran DD-RSH-CAM on three of the defect's structures and on the perfect cell, with the atoms held. Those are the states that were stable in r²SCAN or might become so, and the hybrid hasn't tested any other charge. The valence-band top is the perfect cell's highest level, moved by r²SCAN's step from its k-point to the true top, and the gap of 7.4 eV is DD-RSH-CAM's by our DFT code. DD-RSH-CAM's share of exact exchange falls from 100% at short range to 31% at long range, which is the inverse of the crystal's electronic permittivity, and is half way between at 0.4 Å. Where a band edge is made of d levels whose shell isn't full, DD-RSH-CAM's gap can be far too wide: by 1 to 3 eV in the monoxides from MnO to NiO (Liu et al., 2020, J. Phys.: Condens. Matter 32, 015502). In our tests it is 0.7 eV too wide in TiO₂, whose shell is empty, and in LiCoO₂, whose cobalt has no moment, it is 6.5 eV where HSE06 gives 4.2.", "The remaining notes are on the crystal's structure and ground state.", "In a wide-gap oxide of Ti, V, Nb, Ta, Mo or W, the gap in r²SCAN is typically 0 to 15% below the measured edge of absorption, by our tests."], "caution": "Some of these results are doubtful; see the notes after them.", "structure": {"cell": {"a": 13.296, "b": 9.591, "c": 9.686}, "sites": [["Sc", "8d", 0.119, 0.2492, 0.0349], ["Mo", "4c", 0, 0.9753, 0.25], ["Mo", "8d", 0.1447, 0.3968, 0.3804], ["O", "8d", 0.0275, 0.3231, 0.4225], ["O", "8d", 0.0592, 0.13, 0.8749], ["O", "8d", 0.0909, 0.0824, 0.1706], ["O", "8d", 0.1402, 0.4216, 0.9074], ["O", "8d", 0.1709, 0.3638, 0.2049], ["O", "8d", 0.2386, 0.3226, 0.4859]], "relaxed_in": "r²SCAN", "starting_structure": "a calculated one from the Materials Project"}, "values": {"host_band_gap_eV": 7.39, "stable_charges": [2, 1, 0], "further_charges_may_be_stable": true, "transition_levels": [{"charges": "+2/+1", "above_valence_band_eV": 4.72, "below_conduction_band_eV": 2.67}, {"charges": "+1/0", "above_valence_band_eV": 5.46, "below_conduction_band_eV": 1.93}]}, "ground_state": {"method": "r²SCAN", "program": "our DFT code", "energy_above_hull_meV_per_atom": 0, "magnetic_order": "none"}, "notes_on_the_results": {"notes": ["As the Fermi level rises through the gap, the defect's charge goes from +2 to +1, then 0. (+2/+1) lies 4.72 eV above the valence-band top and 2.67 eV below the conduction-band bottom. (+1/0) lies 5.46 eV above the valence-band top and 1.93 eV below the conduction-band bottom. No negative state was found to be stable in the gap.", "Counting from the valence-band top, the study from r²SCAN's energies, in HSE06's gap of 5.1 eV, has (+2/+1) at 3.51 eV; (+1/0) at 3.98 eV. That puts (+2/+1) 1.63 eV and (+1/0) 1.16 eV below HSE06's conduction-band bottom.", "At a charge of +2, one O atom nearby moves 2.6 Å, into the empty site (so that the vacancy is then on that atom's site), and then has 1 Mo at 1.73 Å and 1 Sc at 2.26 Å. At a charge of +1, with one unpaired electron and 75% of the atoms' spin on one Mo, one O atom nearby moves 2.7 Å, into the empty site (so that the vacancy is then on that atom's site), and then has 1 Mo at 1.80 Å and 1 Sc at 2.08 Å. At a charge of 0, its nearest Mo (at first 1.76 Å away) moves about 0.15 Å inwards, and its nearest Sc (at first 2.07 Å away) moves about 0.05 Å inwards.", "At a charge of +1, DD-RSH-CAM leaves a force of 2.4 eV/Å, net of any in the perfect cell, on an atom, so that state might gain up to some tenths of an eV by relaxing.", "No run was made at a negative charge, since the search stops where PBEsol shows no level of the defect's own for more electrons, so such a state isn't ruled out.", "At a charge of +2 and +1 the vacancy has moved from the site that is named to a neighbouring one, which may be of another kind. Only the nearest neighbours are listed, so longer bonds may be left out."]}, "run_times": {"this_property": ["Our DFT code, r²SCAN DFPT permittivity and Born charges with their ground state (68 atoms, 8 k-points, further k-points of its own for the field's response): 3.2 min on 16 vCPUs (Intel Xeon).", "Our DFT code, RPA@r²SCAN dielectric matrix at one q-point with its ground state (68 atoms, 1 k-point, 5,153 empty bands, 100 eV screening cutoff): 6.6 min on 16 vCPUs (AMD EPYC).", "Our DFT code, DD-RSH-CAM single point (68 atoms, 4 k-points): 3.0 min on 32 vCPUs (AMD EPYC).", "Our DFT code, DD-RSH-CAM's screened stand-in single point with band energies (68 atoms, 4 k-points, bands at 4 k-points): 14 min on 32 vCPUs (AMD EPYC).", "Our DFT code, r²SCAN single point (68 atoms, 8 k-points): 30 s on 4 vCPUs (Intel Xeon 6975P-C).", "Our DFT code, HSE06 single point with band energies (68 atoms, 4 k-points, bands at 4 k-points): 8.2 min on 32 vCPUs (AMD EPYC).", "Our DFT code, r²SCAN single point with band energies (68 atoms, 3×3×3 k-mesh, bands at 4 k-points): 43 s on 4 vCPUs (AMD EPYC 9R45).", "Our DFT code, r²SCAN DFPT Γ-point phonons, permittivity and Born charges with their ground state (68 atoms, 8 k-points, further k-points of its own for the field's response): 12 s on one H100 GPU.", "pydefect, finite-size charge corrections, 10 runs: 2 to 3 s each on 4 vCPUs, summing to 24 s.", "Its runs, timed or not, include those on the perfect crystal, and the semilocal search for the defect's structures."]}}